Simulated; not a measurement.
{"formula": "TaNbMn4", "space_group": "P-3m1", "property": "electric field gradients and quadrupole couplings", "method": {"name": "r²SCAN", "program": "dft", "known_error": "In our tests on 74 crystals, none a known magnet or with a U, 83 quadrupole couplings lay typically 10% from the measured ones, but small ones can be far off, and in four salts with nearly degenerate d orbitals Fe's Mössbauer splittings were mostly 1.6 to 3 times too large."}, "notes": ["The gradients are for atoms at rest. Vzz is the tensor's principal value of largest size. A coupling is the size of eQVzz/h, for the isotope's tabulated quadrupole moment Q (Stone, IAEA, INDC(NDS)-0833, 2021). A site's number counts its element's sites in the structure's order.", "Spin–orbit coupling is left out, which can move the gradients at and beside Ta. In our tests it moved some heavy elements' by next to nothing, and Bi's in Bi₂Se₃ by over half.", "The remaining notes are on the crystal's structure and ground state.", "A non-collinear magnetic order, of which none was calculated, may be lower.", "r²SCAN can give a metal moments that are too large, or that the real one lacks, and can choose the wrong order."], "caution": "Some of these results are doubtful; see the notes after them.", "structure": {"cell": {"a": 5.001, "c": 8.015}, "sites": [["Ta", "2d", "1/3", "2/3", 0.0684], ["Nb", "2d", "1/3", "2/3", 0.4311], ["Mn", "1a", 0, 0, 0], ["Mn", "1b", 0, 0, 0.5], ["Mn", "6i", 0.1718, 0.8282, 0.7516]], "relaxed_in": "r²SCAN", "starting_structure": "a guess, made by putting other elements into another crystal's structure, and relaxing or resizing it with learned potentials"}, "values": {"sites": {"Ta": {"Vzz_1e21_V_per_m2": -8.05, "asymmetry": 0.88, "isotope": "181Ta", "quadrupole_coupling_size_MHz": 617, "highest_NQR_line_MHz": 121}, "Nb": {"Vzz_1e21_V_per_m2": -3.59, "asymmetry": 0.66, "Vzz_axis": "towards a neighbouring Ta", "isotope": "93Nb", "quadrupole_coupling_size_MHz": 27.8, "highest_NQR_line_MHz": 4.46}, "Mn1": {"Vzz_1e21_V_per_m2": -3.12, "asymmetry": 0.47, "isotope": "55Mn", "quadrupole_coupling_size_MHz": 24.9, "highest_NQR_line_MHz": 7.19}, "Mn2": {"Vzz_1e21_V_per_m2": -2.98, "asymmetry": 0.41, "isotope": "55Mn", "quadrupole_coupling_size_MHz": 23.8, "highest_NQR_line_MHz": 6.92}, "Mn3": {"Vzz_1e21_V_per_m2": -0.7, "asymmetry": 0.84, "isotope": "55Mn", "quadrupole_coupling_size_MHz": 5.55, "highest_NQR_line_MHz": 1.51}}}, "ground_state": {"method": "r²SCAN", "program": "dft", "energy_above_hull_meV_per_atom": 0, "magnetic_order": "antiferromagnetic"}, "notes_on_the_results": {"notes": ["By Löwdin's projections, Nb's d orbitals hold 4.49 electrons, and dxy + dx²−y² − (dxz + dyz)/2 − dz² is −0.08, with z along the axis of Vzz. These counts move charge from anions to cations, so they compare only between sites with like neighbours, and to about 0.03 electron. A positive imbalance makes Vzz more positive, but uneven p orbitals, which aren't counted, often outweigh it.", "At Ta, Mn1, Mn2 and Mn3, a coarser mesh of k-points may change the gradient by up to a quarter, or by 0.04 × 10²¹ V/m² where it is small.", "The gradients are those of the magnetic state, whose order, uneven filling of the orbitals or slight distortion can give a site a gradient or an asymmetry that the structure's symmetry forbids. Where it makes a site's atoms differ, the largest is given. Vzz runs from −0.70 to +0.26 at Mn3. An NQR line leaves out the hyperfine field of that order, which would split it.", "Where the asymmetry is near 1, Vzz's sign and axis say little.", "The remaining notes are on the crystal's structure and ground state.", "In its magnetic order, a distortion strains the crystal by up to 1.2% and shifts atoms by up to 0.08 Å, which is averaged out in the structure that is given."]}, "run_times": {"this_property": ["r²SCAN single point with electric field gradients, 2 runs (24 atoms, spin-polarised): 84 s (240 k-points) and 2.8 min (540 k-points) on 16 vCPUs (AMD EPYC).", "r²SCAN single point (24 atoms, 240 k-points, spin-polarised): 98 s on 16 vCPUs (AMD EPYC).", "Together these used 93 vCPU-minutes."]}}